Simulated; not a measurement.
{"formula": "Au8ZnIn2", "space_group": "Immm", "property": "Bader charges", "method": {"name": "r²SCAN, with Bader's analysis of the density", "program": "our DFT code", "known_error": "In our tests on over 100 crystals, our DFT code's and VASP's mean charges of an element differed by 0.01 e in the median, and by about 0.3 e at most, in perchlorates, where our DFT code's match a calculation with all the electrons."}, "notes": ["Sites are numbered by element in the order of the structure's list, and are given only where an element's atoms differ by 0.05 e or more.", "A Bader charge is not an oxidation state: in a salt it's usually smaller, and in an alloy it also counts how the atoms share the space.", "Our own script averages the atoms' charges, and gives any maximum of the density on a bond between two like atoms of a non-metal or metalloid to those atoms.", "Electrons between the atoms, as in an electride, count as an atom's unless the density has a maximum there.", "The values leave out spin–orbit coupling."], "caution": "The crystal's structure or ground state is in some doubt; see the notes after the results.", "values": {"mean_charges_e": {"Au": -0.31, "Zn": 0.69, "In": 0.91}, "charges_of_unlike_sites_e": {"Au1": -0.36, "Au2": -0.23, "Au3": -0.33}, "mean_basin_volumes_Å3": {"Au": 20.3, "Zn": 10.8, "In": 17.0}}, "structure": {"cell": {"a": 4.317, "b": 7.479, "c": 12.824}, "sites": [["Au", "4g", 0, 0.2196, 0], ["Au", "4i", 0, 0, 0.1907], ["Au", "8l", 0, 0.2526, 0.3537], ["Zn", "2b", 0, 0.5, 0.5], ["In", "4j", 0.5, 0, 0.3497]], "relaxed_in": "r²SCAN", "starting_structure": "a calculated one from the Alexandria database"}, "ground_state": {"method": "r²SCAN", "program": "our DFT code", "energy_above_hull_meV_per_atom": 16, "magnetic_order": "none"}, "notes_on_the_results": {"notes": ["The remaining notes are on the crystal's structure and ground state.", "The crystal's relaxation moved far from the starting structure."]}, "run_times": {"this_property": ["Our DFT code, r²SCAN single point with Bader charges (11 atoms, 432 k-points): 41 s on 4 vCPUs (AMD EPYC)."]}}